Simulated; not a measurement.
{"formula": "Sb4O4(SO4)(OH)2", "space_group": "Pca2_1", "property": "point defect", "of": {"defect": "F on O's site", "site": ["O", "4a", 0.1165, 0.4905, 0.5859]}, "method": {"name": "HSE06 supercell at one k-point, with the atoms held where r²SCAN left them after a search in PBEsol, and corrected for its size", "program": "VASP 6.6.1, with our DFT code for the band gap and the permittivities, and pydefect 0.10.1 for the correction"}, "notes": ["A charge more negative than −1 would be unusual for this defect, and isn't counted. Its last electrons may be trapped on the host's atoms beside it.", "Only the nearest neighbours are listed, so longer bonds may be left out.", "The remaining notes are on the crystal's structure and ground state.", "The gap in r²SCAN is typically 20 to 30% too narrow, by our tests."], "caution": "Some of these results are doubtful; see the notes after them.", "structure": {"cell": {"a": 5.803, "b": 11.308, "c": 15.024}, "sites": [["Sb", "4a", 0.0209, 0.1382, 0], ["Sb", "4a", 0.0529, 0.3586, 0.4839], ["Sb", "4a", 0.1032, 0.4124, 0.1586], ["Sb", "4a", 0.1545, 0.0928, 0.3188], ["O", "4a", 0.0383, 0.2916, 0.7703], ["O", "4a", 0.0717, 0.0104, 0.8844], ["O", "4a", 0.1165, 0.4905, 0.5859], ["O", "4a", 0.1543, 0.8879, 0.2201], ["O", "4a", 0.1477, 0.7515, 0.8176], ["O", "4a", 0.1847, 0.294, 0.0668], ["O", "4a", 0.2044, 0.1922, 0.428], ["O", "4a", 0.2233, 0.0369, 0.0714], ["O", "4a", 0.2193, 0.4475, 0.9134], ["O", "4a", 0.2268, 0.698, 0.6635], ["H", "4a", 0.1382, -0.0154, 0.111], ["H", "4a", 0.1408, 0.3976, 0.8702], ["S", "4a", 0.1818, 0.7623, 0.244]], "relaxed_in": "r²SCAN", "starting_structure": "a measured one from the Crystallography Open Database"}, "values": {"host_band_gap_eV": 4.65, "stable_charges": [1, -1], "further_charges_may_be_stable": true, "transition_levels": [{"charges": "+1/-1", "above_valence_band_eV": 3.13, "below_conduction_band_eV": 1.52}]}, "ground_state": {"method": "r²SCAN", "program": "our DFT code", "energy_above_hull_meV_per_atom": 0, "magnetic_order": "none"}, "notes_on_the_results": {"notes": ["Charges from +3 to −3 were calculated, in a supercell of 136 atoms whose images lie 11.6 Å apart. There, at one mean-value k-point, away from Γ, VASP relaxed 29 defect structures with PBEsol, and then, with r²SCAN, the best at each charge that the defect held. A relaxation stops, often at its first step in the second functional, once it is predicted to gain under 4 meV more in the first or 8 meV in the second, and that gain is counted. One that runs out of steps may have up to 50 meV left. The size correction (after Kumagai and Oba) uses a static permittivity of 13 to 26 by axis. Of three sites it is on the one that is lowest at a charge of +1, by 0.10 and 0.79 eV in PBEsol. Its other charges were started only there, and on another site its levels may differ. Of the ten sites that O has, only three were calculated.", "VASP then ran HSE06 on five of the defect's structures and on the perfect cell, with the atoms held. Those are the states that were stable in r²SCAN or might become so, and the hybrid hasn't tested any other charge. The valence-band top is the perfect cell's highest level, moved by r²SCAN's step from its k-point to the true top, and the gap of 4.6 eV is HSE06's by our DFT code. These values leave out spin–orbit coupling, which narrows the ground state's gap by 0.04 eV.", "The study in r²SCAN has these doubts. At a charge of −3, but for the move of the conduction-band bottom to HSE06's, electrons are bound hardly more deeply than in the perfect crystal, if at all, and may lie on the host. So that charge isn't counted. Whether a charge more negative than −1 is stable isn't known, since that turns on an energy that this method can't give. The hybrid ran only on its structures, so a level beside a charge of −3 isn't settled here either.", "As the Fermi level rises through the gap, the defect's charge seems to go from +1 to −1, then −3. (+1/−1) lies 3.13 eV above the valence-band top and 1.52 eV below the conduction-band bottom. It takes more than one electron at once (negative U), and there the charge 0 lies 0.34 eV higher. (−1/−3) isn't settled, and came out 3.55 eV above the valence-band top and 1.10 eV below the conduction-band bottom. It takes more than one electron at once (negative U), and there the charge −2 lies 0.22 eV higher.", "Counting from the valence-band top, the study from r²SCAN's energies, in the same gap, has (+1/−1) at 3.04 eV; (−1/−3) at 3.54 eV. Not all of that study's levels are settled.", "At a charge of +1, it has 3 Sb at 2.09 to 2.53 Å, where O had 3 Sb at 2.01 to 2.17 Å. At a charge of −1, it has 1 Sb at 2.03 Å, where O had 3 Sb at 2.01 to 2.17 Å (of which 2 Sb are now 2.76 to 2.93 Å away), and lies 1.3 Å off the site, and one O atom has moved 0.7 Å away from the defect's site. At a charge of −3, it has 1 Sb at 2.00 Å, where O had 3 Sb at 2.01 to 2.17 Å (of which 2 Sb are now 2.86 to 3.13 Å away), and lies 1.4 Å off the site, and 2 O atoms have moved 0.8 to 0.9 Å off their sites.", "HSE06 often makes so wide a gap too narrow, by a few tenths of an eV or, in the widest, by over 2 eV, so levels may lie further from one edge or both than is given, and one just inside the true gap may be missed."], "on_the_method": {"known_error": "Twenty donors' levels were 0.13 eV from measured ones on average, but the eight deeper than 0.1 eV were 0.3 off and the worst 1.2."}}, "run_times": {"this_property": ["Our DFT code, HSE06 single point (68 atoms, 6 k-points): 3.9 min on 32 vCPUs (AMD EPYC).", "Our DFT code, r²SCAN single point with band energies (68 atoms, 30 k-points, bands at 4 k-points): 46 s on 16 vCPUs (AMD EPYC).", "Our DFT code, r²SCAN DFPT Γ-point phonons, permittivity and Born charges with their ground state (68 atoms, 8 k-points, further k-points of its own for the field's response): 6.5 min on 16 vCPUs (AMD EPYC).", "pydefect, finite-size charge corrections, 35 runs: 2 to 4 s each on 4 vCPUs, summing to 94 s.", "Its runs, timed or not, include those on the perfect crystal, and the semilocal search for the defect's structures."]}}